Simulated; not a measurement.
{"formula": "CuAg2Zn6", "space_group": "Cmmm", "property": "relaxed structure and formation energy", "method": {"name": "r²SCAN", "program": "dft", "known_error": "On alloys and other crystals with few anions or none in our tests, it missed measured formation enthalpies by 0.05 eV per atom and volumes by 1.5% on average. Its competing phases and elements may have used any of our builds. Put on one zero, their energies agreed within 0.13 meV per atom in nine of ten, but about one magnetic run in fifty ended in another state."}, "notes": ["The hull is built from a list of measured and predicted phases of these elements, in the same method. Most of those were relaxed by a learned potential and then loosely by DFT, which in a few left the potential's cell as it was.", "In our tests the cohesive energies of 22 transition metals missed by 0.4 eV per atom on average, and a compound carries its elements' errors in proportion.", "The states at the Fermi level are averaged over about 0.1 eV.", "A label such as Zn1 counts that element's sites, in the structure's order.", "The formation energy is relative to fcc Cu, fcc Ag and hcp Zn.", "Our list of phases has no other structure of this formula, so none was compared."], "values": {"formation_energy_eV_per_atom": 0.006, "energy_above_hull_meV_per_atom": 76, "cohesive_energy_eV_per_atom": 2.05, "band_gap_eV": 0.0, "states_at_fermi_level_per_eV_per_atom": 0.25, "unenhanced_sommerfeld_coefficient_mJ_per_K2_per_mol_of_atoms": 0.6, "density_g_per_cm3": 8.27, "volume_Å3_per_atom": 14.98, "magnetic_order": "none", "dimensions_of_bonding": 3, "is_polar": false, "nearest_neighbours_Å": {"Cu–Zn": 2.46, "Ag–Zn": 2.74}, "neighbours": {"Cu": "8 Zn (4 at 2.46 and 4 at 2.65 Å) and 2 Cu at 2.84 Å", "Ag": "10 Zn (4 at 2.74, 2 at 2.77 and 4 at 2.83 Å) and 2 Ag at 2.84 Å", "Zn1": "2 Cu at 2.65 Å, 7 Zn (4 at 2.69, 1 at 2.78 and 2 at 2.84 Å) and 2 Ag at 2.77 Å", "Zn2": "1 Cu at 2.46 Å, 6 Zn at 2.59 to 2.84 Å and 4 Ag (2 at 2.74 and 2 at 2.83 Å)"}, "lowest_mixture_of_other_formulas": [{"formula": "AgZn2", "space_group": "Fd-3m", "share_of_atoms": 0.643, "formation_energy_eV_per_atom": -0.048, "structure_is_by_analogy": true}, {"formula": "Cu17Zn35", "space_group": "P1", "share_of_atoms": 0.34, "formation_energy_eV_per_atom": -0.115, "structure_is_from": "the Materials Project"}, {"formula": "Ag6Zn7", "space_group": "R-3m", "share_of_atoms": 0.017, "formation_energy_eV_per_atom": -0.052, "structure_is_from": "Alexandria"}], "energy_above_that_mixture_meV_per_atom": 76}, "structure": {"cell": {"a": 7.253, "b": 13.105, "c": 2.836}, "sites": [["Cu", "2a", 0, 0, 0], ["Ag", "4j", 0, 0.3175, 0.5], ["Zn", "4h", 0.3081, 0, 0.5], ["Zn", "8p", 0.1789, 0.1593, 0]], "relaxed_in": "r²SCAN", "before_relaxation": {"source": "a calculated one from the Alexandria database", "space_group": "C2/m", "cell": {"a": 13.201, "b": 7.284, "c": 2.973, "beta": 91.15}, "sites": [["Cu", "2a", 0, 0, 0], ["Ag", "4i", 0.3168, 0, 0.5011], ["Zn", "4h", 0, 0.3086, 0.5], ["Zn", "8j", 0.159, 0.1796, 0.999]]}}, "notes_on_the_results": {"notes": ["DFT reaches this structure both by itself and after a learned potential has taken the relaxation's first steps. No distortion of lower symmetry was looked for, except any that an order of spins or orbitals brings, so the crystal may be unstable against one.", "The crystal's relaxation began in space group C2/m with 9 atoms in the primitive cell, and ended within 0.03 Å of the higher symmetry of space group Cmmm.", "No lower state came from starting with parallel spins."]}, "run_times": {"relaxation_and_ground_state": ["The learned potential PET-MAD, first guess at the structure, which DFT may not use (9 atoms): 13 s on 4 vCPUs (Intel Xeon).", "r²SCAN single point, 5 runs (9 atoms): from 18 s (240 k-points, light settings) to 36 s (64 k-points, spin-polarised) on 4 vCPUs (Intel Xeon), summing to 2.3 min.", "r²SCAN relaxation, 2 runs (9 atoms): 9 s (288 k-points, 6 steps) and 12 s (640 k-points, 5 steps) on 16 vCPUs (AMD EPYC).", "r²SCAN relaxation (9 atoms, 96 k-points, 7 steps): 27 s on 4 vCPUs (Intel Xeon).", "r²SCAN single point with band energies (9 atoms, 320 k-points, bands at 455 k-points): 14 s on 16 vCPUs (AMD EPYC).", "Together these used 21 vCPU-minutes."]}}